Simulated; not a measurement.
{"formula": "Cs2RbK3F6", "space_group": "C2/m", "property": "spin–orbit splittings at the band edges", "method": {"name": "r²SCAN with spin–orbit coupling", "program": "dft", "known_error": "In our tests on 11 semiconductors with no atom heavier than tellurium, r²SCAN's split-off energies were typically 5% under the measured ones (in Carrier and Wei, arXiv:cond-mat/0403409), while its gaps are usually too narrow, and its spin splittings have had only one test against measurement (Sakano et al., arXiv:1205.3005)."}, "notes": ["The bands, and so the gap, were made self-consistent with spin–orbit coupling, with no atom moved.", "The crystal has an inversion, which with time reversal keeps every level twofold, so no band's spins are split.", "Coordinates of k are in the reciprocal axes of the conventional cell.", "The remaining notes are on the crystal's structure and ground state.", "The gap of a halide in r²SCAN is typically 25 to 35% too narrow, by our tests."], "values": {"r²SCAN_gap_without_the_coupling_eV": 6.48, "r²SCAN_gap_with_the_coupling_eV": 6.46, "valence_top_at": "zone-boundary point k = (0.5, 0.5, 0)", "conduction_bottom_at": "Γ", "valence_spin_splitting_meV": 0, "valence_spin_splitting_coefficient_α_eV_Å": 0, "conduction_spin_splitting_meV": 0, "conduction_spin_splitting_coefficient_α_eV_Å": 0}, "structure": {"cell": {"a": 17.314, "b": 3.955, "c": 7.954, "beta": 103.66}, "sites": [["Cs", "4i", 0.3336, 0, 0.6696], ["Rb", "2a", 0, 0, 0], ["K", "2c", 0, 0, 0.5], ["K", "4i", 0.3346, 0, 0.1655], ["F", "4i", 0.1581, 0, 0.6013], ["F", "4i", 0.1688, 0, 0.0622], ["F", "4i", 0.4939, 0, 0.2536]], "relaxed_in": "r²SCAN", "starting_structure": "a calculated one from the Alexandria database"}, "ground_state": {"method": "r²SCAN", "program": "dft", "energy_above_hull_meV_per_atom": 20, "magnetic_order": "none"}, "notes_on_the_results": {"notes": ["Without the coupling, neither edge is a threefold level that lies clear of the other bands, so no split-off energy is given."]}, "run_times": {"this_property": ["r²SCAN+SOC single point with band energies (12 atoms, 36 k-points, with a search for the band edges over many further k-points): 15 s on 16 vCPUs (Intel Xeon)."]}}